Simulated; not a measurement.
{"formula": "Tm(SeO3)F", "space_group": "P2_1/c", "property": "large polarons", "method": {"name": "r²SCAN, by Fröhlich's model and Feynman's solution of it, from the band masses, the Born charges and the vibrations at Γ", "program": "our DFT code", "known_error": "In our tests on six simple semiconductors and halides, the electrons' coupling lay within 20% of the value that follows from measurements in five (listed by Devreese, arXiv:cond-mat/0004497) and was half of it in CuCl (whose measured phonon we took from memory), and holes, edges of d or f bands and compounds of Pb, Bi or Po weren't tested; none of those tests used our PAW files with 4f in the core."}, "notes": ["Spin–orbit coupling is left out. Where an edge is made of the levels of Se, other than s levels, it can change that carrier's mass severalfold, and the other values change with the mass.", "With 4f held in the core, the band edges are those of the other electrons, and the real crystal may have a 4f level between them.", "Masses are in electron masses, at the polar phonons' energy from each band edge, and α is the Fröhlich coupling. The model leaves out short-range forces, which can trap a carrier whatever its α.", "Here k is in the reciprocal vectors of the cell that is given.", "The remaining notes are on the crystal's structure and ground state.", "Tm is calculated as trivalent, with its 4f electrons held in the core, so their moment and levels are left out. Its PAW file is pslibrary's, regenerated with an added f projector that was set by agreement with VASP.", "Tm's empty 4f level may really lie below the conduction band, and narrow the gap.", "The gap in r²SCAN is usually too narrow, unless a real 4f level lies inside it."], "caution": "Some of these results are doubtful; see the notes after them.", "values": {"electron_frohlich_coupling": 4.21, "electron_polaron_binding_meV": 231, "electron_polaron_mass_m_e": 4.9, "hole_frohlich_coupling": 5.83, "hole_polaron_binding_meV": null, "hole_polaron_mass_m_e": null, "mean_longitudinal_polar_phonon_meV": 52}, "structure": {"cell": {"a": 6.498, "b": 6.839, "c": 7.062, "beta": 98.35}, "sites": [["Tm", "4e", 0.1368, 0.1415, 0.3249], ["Se", "4e", 0.3534, 0.6193, 0.2902], ["O", "4e", 0.1744, 0.0306, 0.6481], ["O", "4e", 0.1775, 0.6919, 0.7793], ["O", "4e", 0.4814, 0.185, 0.3612], ["F", "4e", 0.162, 0.1194, 0.0258]], "relaxed_in": "r²SCAN", "starting_structure": "a calculated one from the Materials Project"}, "ground_state": {"method": "r²SCAN", "program": "our DFT code", "energy_above_hull_meV_per_atom": 0, "magnetic_order_without_4f_moments": "none"}, "notes_on_the_results": {"notes": ["ε∞ is 3.42 and ε₀ is 10.5, and 1/ε∞ − 1/ε₀, as a mean over directions, is 0.197. The longitudinal polar modes that screen most lie between 19 and 105 meV. One mean stands for them only roughly.", "Electrons, at the zone-boundary point k = (0, 0.5, 0.5): the conductivity mass is 1.5, and α uses ⟨√m⟩² = 1.6, over 2 bands. Summed over the polar modes, α is 4.21, and with a mean phonon of 52 meV the length √(ħ/2mω) is 6.8 Å. The polaron is bound by 231 meV, and its mass is 4.9. With the band's anisotropy, the coupling is taken to add to the polaron's mass as α = 4.68 would in a round band. The bands' mixing, which is left out, would make the polaron heavier. By direction and band, the masses run from about 0.78 to 4.4 or more, so one mass stands for them only roughly.", "Holes, at a point near k = (0.28, 0, −0.18): the conductivity mass is 2.4, and α uses ⟨√m⟩² = 3.1. Summed over the polar modes, α is 5.83, and with a mean phonon of 52 meV the length √(ħ/2mω) is 4.8 Å. The polaron is bound by 340 meV, and its mass is 69. With the band's anisotropy, the coupling is taken to add to the polaron's mass as α = 7.89 would in a round band. By direction and band, the masses run from about 1.0 to 11 or more, so one mass stands for them only roughly. The polaron's binding and mass count as no value, since so strongly coupled a carrier may well trap itself and hop, which a large polaron's model doesn't describe."]}, "run_times": {"this_property": ["Our DFT code, r²SCAN DFPT Γ-point phonons, permittivity and Born charges with their ground state (24 atoms, 36 k-points): 8.1 min on 16 vCPUs (AMD EPYC).", "Our DFT code, r²SCAN single point with band energies, 2 runs (24 atoms, 36 k-points): 16 s (bands at 105 k-points) and 16 s (bands at 197 k-points) on 16 vCPUs.", "Our DFT code, r²SCAN single point with band energies, 4 runs (24 atoms, 36 k-points): from 26 s (bands at 1 k-point) to 29 s (bands at 10 k-points) on 4 vCPUs (Intel Xeon), summing to 1.8 min.", "Together these used 2.4 vCPU-hours."]}}